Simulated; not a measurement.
{"title": "Diffusion of B through VSi₂, as an interstitial", "series": ["B in silicides, between the sites", "Light impurities in VSi₂, between the sites"], "method": "Plane-wave PAW DFT in VASP 6.6.1, in a neutral periodic cell of the ideal crystal, of fixed size, with no spin–orbit coupling. The supercells have no spin, though PBEsol tested the guest's main structures for a moment. The learned potentials PET-MAD-S 1.6 and PET-OMat-S 1.0 proposed structures and shaped the optimiser's steps, and give none of the values. r²SCAN relaxed them with quicker settings: a coarse 2×2×2 k-mesh, a smearing of 0.2 eV, a cutoff of 400 eV, and softer PAW datasets, some with fewer semicore shells. Those also gave the guest's force constants, by central differences with the host held still. Its final energies are single points at 500 eV, with the recommended or harder datasets, on a 5×4×4 mesh in the coarse mesh's density (Harris's energy), extrapolated from a smearing of 0.1 eV to none. For those each structure was given any symmetry that it had within 0.1 Å, and stretched to those datasets' lattice, which was relaxed at 800 eV. r²SCAN+rVV10, PBEsol and RPBE gave single points at those structures on the coarse mesh, stretched to each one's own lattice (for r²SCAN+rVV10 only to first order, by the pressure), and take r²SCAN's correction for the mesh and its force constants. Each relaxed its own gases and elements.", "search": "Between them the potentials found 11 forms and tried 86 paths. r²SCAN's runs on those that could matter numbered 20 for single points, 1 for relaxations and 2 for searches for saddles. Each new saddle that converged was followed down to its ends. Twenty random cases were searched again, harder and from another seed but with the same potentials. They gave no path that was over 0.02 eV (1%) lower. The guest may push out a host atom that stays near, but the crystal has no other defect. In a real film, grain boundaries are often much faster than the lattice.", "definitions": "A migration barrier is the highest saddle of the lowest path found on which the guest can travel without end in those directions, over its lowest form. Directions are on the conventional cell's three axes. The diffusivity is a lone interstitial's, from harmonic transition-state theory for each hop found, summed over the crystal's network of them. It counts only the guest's own vibrations, and leaves out the host's, tunnelling, recrossing, expansion, melting and changes of phase. The theory fails where a barrier is under a few kT, and an error of 0.1 eV is 0.75 decades at 400 °C. The activation energy and D₀ are those of the tangent to ln D against 1/kT. The permeability is the interstitials' steady flux times a film's thickness, with 1 bar of each named gas on one side and no guest on the other. It assumes a dilute solution, surfaces in equilibrium with the gases, and that no compound of the guest forms, so under a reactive gas it's only a coefficient, to be scaled down to the guest's real activity. A relaxation volume is the defect's swelling of the crystal at a fixed shape: the rise in the cell's pressure times its volume, over the bulk modulus for an even scaling of the perfect crystal. A free crystal's can differ much where the crystal is anisotropic or its atoms shift under pressure, and a small one even in sign. The strain energy is roughly what the even swelling would release, and hasn't been taken off.", "known_errors": "The main method was set against measurements of B, C, N or O in compounds: 1 of its activation energies was off by 8% (0.17 eV too high). That had too few cases for a verdict. Any other quantity here is unchecked. In tests, a still finer mesh moved barriers by up to 0.04 eV (3%) in eight cases, harder datasets at 600 eV by up to 0.01 eV (1%) in six, and a self-consistent density by as much in five. The fine mesh's own correction can be 0.2 eV (about 10%), so the path that the coarse one chose may not be quite the lowest. The cell's size wasn't tested. Relaxation volumes come from the coarse mesh, and were up to 12% off for five interstitials, and probably about 20% for copper's vacancy, though one doubtful test gave 50%. A hop that seemed to lie well under the highest had only one single point, which can miss its top.", "host": {"name": "VSi₂", "structure": "CrSi₂ type", "space_group": "P6_222 (180)", "r²SCAN lattice constants, Å": [4.532, 4.532, 6.327], "r²SCAN bulk modulus, under a uniform stretch with no relaxation, GPa": 189, "supercell": "162 sites, about 13 Å or more from their images", "formation energy, eV per atom": {"r²SCAN": -0.46, "r²SCAN+rVV10": -0.49, "PBEsol": -0.59, "RPBE": -0.45}, "r²SCAN mean Bader charges, e": {"V": 0.86, "Si": -0.43}}, "traps": "In r²SCAN, the Si vacancy binds this guest by 2.24 eV. In r²SCAN, the V vacancy binds this guest by 0.46 eV. With vacancies in equilibrium, r²SCAN has at most about 10^-2 of the guests as interstitials at 400 °C. So a measured diffusivity would be that much lower, unless the guest moves faster with vacancies, which wasn't calculated. Such traps lower the effective diffusivity, but not the steady permeation by interstitials.", "values": {"migration barrier in all three dimensions, eV": {"static": {"r²SCAN": 2.43, "r²SCAN+rVV10": 2.44, "PBEsol": 2.3, "RPBE": 2.17}, "with zero-point energies": {"r²SCAN": 2.39, "r²SCAN+rVV10": 2.4, "PBEsol": 2.26, "RPBE": 2.13}}, "agreement": "r²SCAN, r²SCAN+rVV10, PBEsol and RPBE put the lowest static barrier from 2.17 to 2.44 eV, a spread of 11% of r²SCAN's value.", "diffusivity in the fastest direction": {"direction, in r²SCAN at 400 °C": "along [0 0 1]", "log₁₀ D, with D in m²/s": {"100 °C": {"r²SCAN": -38.4, "r²SCAN+rVV10": -38.6, "PBEsol": -36.7, "RPBE": -34.9}, "400 °C": {"r²SCAN": -23.8, "r²SCAN+rVV10": -23.9, "PBEsol": -22.9, "RPBE": -21.9}, "800 °C": {"r²SCAN": -17.1, "r²SCAN+rVV10": -17.1, "PBEsol": -16.5, "RPBE": -15.8}}, "activation energy at 400 °C, eV": {"r²SCAN": 2.43, "r²SCAN+rVV10": 2.44, "PBEsol": 2.3, "RPBE": 2.16}, "log₁₀ D₀ at 400 °C, with D₀ in m²/s": {"r²SCAN": -5.7, "r²SCAN+rVV10": -5.7, "PBEsol": -5.7, "RPBE": -5.7}}, "diffusivity in the slowest direction": {"direction, in r²SCAN at 400 °C": "within the (0 0 1) plane", "log₁₀ D, with D in m²/s": {"100 °C": {"r²SCAN": -38.7, "r²SCAN+rVV10": -38.8, "PBEsol": -36.9, "RPBE": -35.1}, "400 °C": {"r²SCAN": -24.1, "r²SCAN+rVV10": -24.1, "PBEsol": -23.1, "RPBE": -22.1}, "800 °C": {"r²SCAN": -17.3, "r²SCAN+rVV10": -17.4, "PBEsol": -16.7, "RPBE": -16.1}}, "activation energy at 400 °C, eV": {"r²SCAN": 2.43, "r²SCAN+rVV10": 2.44, "PBEsol": 2.3, "RPBE": 2.16}, "log₁₀ D₀ at 400 °C, with D₀ in m²/s": {"r²SCAN": -5.9, "r²SCAN+rVV10": -5.9, "PBEsol": -5.9, "RPBE": -5.9}}, "log₁₀ of the permeability in the fastest direction, in atoms m⁻¹ s⁻¹": {"under B₂H₆ and H₂": {"100 °C": {"r²SCAN": -22.0, "r²SCAN+rVV10": -21.0, "PBEsol": -19.6, "RPBE": -18.6}, "400 °C": {"r²SCAN": 0.2, "r²SCAN+rVV10": 0.7, "PBEsol": 1.5, "RPBE": 2.0}, "800 °C": {"r²SCAN": 10.6, "r²SCAN+rVV10": 10.9, "PBEsol": 11.4, "RPBE": 11.7}}}}, "the lowest form, in r²SCAN": {"form": "The guest lies 1.66 Å from the nearest site, which is one of Si.", "guest's nearest atoms' distances, Å": {"Si": [1.95, 1.95, 1.95, 1.95], "V": [2.46, 2.46, 2.46, 2.46]}, "guest's Bader charge, e": -2.44, "guest's Bader volume, Å³": 12.8, "quanta of the guest's vibrations, meV": [68, 90, 94], "relaxation volume, Å³": 7.1, "strain energy of the fixed cell, eV": 0.01, "atoms around the guest (x y z from it, Å)": "Si 1.35 0.69 -1.23; Si -0.08 1.51 1.23; Si 0.08 -1.51 1.23; Si -1.35 -0.69 -1.23; V 2.23 -0.03 1.05; V -2.23 0.03 1.05; V -1.14 1.91 -1.05; V 1.14 -1.91 -1.05; Si -1.13 0.63 3.20; Si -1.11 0.66 -3.20; Si 1.13 -0.63 3.20; Si 1.11 -0.66 -3.20"}, "the highest saddle for travel in all three dimensions, in r²SCAN": {"on a hop in which": "the guest moves 3.08 Å", "form": "The guest lies 1.16 Å from the nearest site, which is one of Si.", "guest's nearest atoms' distances, Å": {"Si": [1.82, 2.3, 2.3], "V": [1.84, 2.32, 2.32]}, "guest's Bader charge, e": -1.4, "guest's Bader volume, Å³": 10.3, "quanta of the guest's vibrations across the path, meV": [43, 132], "relaxation volume, Å³": 10.8, "strain energy of the fixed cell, eV": 0.03, "atoms around the guest (x y z from it, Å)": "Si 0.00 1.82 0.00; V 0.00 -1.84 0.00; Si -2.28 -0.25 -0.02; Si 2.28 -0.25 0.02; V -1.08 0.47 1.99; V 1.08 0.47 -1.99; Si -1.15 -0.89 -2.11; Si 1.15 -0.89 2.11; Si -1.18 1.82 -2.14; Si 1.18 1.82 2.14; Si -1.18 -2.19 2.13; Si 1.18 -2.19 -2.13; V -2.29 2.52 -0.01; V 2.29 2.52 0.01"}, "path": {"about": "These hops can be repeated without end, with any steps between forms that differ by under 0.35 Å, which are taken to have no barrier and aren't listed. Energies here are r²SCAN's with the quicker settings, which can be 0.1 eV or more off, over form A, which is the lowest. A form with no energy wasn't fully relaxed in DFT, and its shape may be a learned potential's. A is in none of these hops, so the barrier includes their forms' height over it, and reaching them from A may cost more.", "forms": {"A": {"energy, eV": 0.0, "form": "The guest lies 1.66 Å from the nearest site, which is one of Si.", "guest's nearest atoms' distances, Å": {"Si": [1.95, 1.95, 1.95, 1.95], "V": [2.46, 2.46, 2.46, 2.46]}}, "B": {"energy, eV": null, "form": "The guest lies 1.69 Å from the nearest site, which is one of Si.", "guest's nearest atoms' distances, Å": {"Si": [1.95, 1.95, 1.95, 1.95], "V": [2.43, 2.44, 2.44, 2.45]}}}, "hops": [{"from": "B", "to": "B", "in which": "the guest moves 3.08 Å", "top, eV": 2.47}]}, "run_times": ["a perfect crystal, relaxed in r²SCAN in VASP, 5 runs (1 to 12 atoms): 64 to 695 s each on 32 vCPUs (AMD EPYC, Intel Xeon).", "a perfect crystal, relaxed in PBEsol in VASP, 4 runs (1 to 12 atoms): 35 to 209 s each on 32 vCPUs (AMD EPYC, Intel Xeon).", "a perfect crystal, relaxed in RPBE in VASP, 4 runs (1 to 12 atoms): 33 to 356 s each on 32 vCPUs (AMD EPYC, Intel Xeon).", "a perfect crystal, relaxed in r²SCAN+rVV10 in VASP, 4 runs (1 to 12 atoms): 77 to 400 s each on 32 vCPUs (AMD EPYC, Intel Xeon).", "a reference gas, relaxed in r²SCAN in VASP, with its vibrations, 2 runs (2 to 8 atoms): 197 to 926 s each on 16 vCPUs (AMD EPYC).", "a reference gas, relaxed in PBEsol in VASP, with its vibrations, 2 runs (2 to 8 atoms): 195 to 347 s each on 16 vCPUs (AMD EPYC).", "a reference gas, relaxed in RPBE in VASP, with its vibrations, 2 runs (2 to 8 atoms): 90 to 338 s each on 16 vCPUs (AMD EPYC).", "a reference gas, relaxed in r²SCAN+rVV10 in VASP, with its vibrations, 2 runs (2 to 8 atoms): 550 to 2,376 s each on 16 vCPUs (AMD EPYC).", "single points in r²SCAN and r²SCAN+rVV10 in VASP, with Bader charges by critic2, and r²SCAN's levels on the fine mesh, 4 runs (162 to 163 atoms): 4,892 to 9,682 s each on 32 vCPUs (AMD EPYC, Intel Xeon).", "a PBEsol single point in VASP, on the coarse mesh, 4 runs (162 to 163 atoms): 1,114 to 1,487 s each on 16 vCPUs (AMD EPYC).", "a RPBE single point in VASP, on the coarse mesh, 4 runs (162 to 163 atoms): 1,119 to 1,621 s each on 16 vCPUs (AMD EPYC).", "a search for forms and paths with the learned potential PET-MAD-S 1.6, which only proposes structures (163 atoms): 1,301 s on 8 vCPUs (AMD EPYC).", "a search for forms and paths with the learned potential PET-OMat-S 1.0, which only proposes structures (163 atoms): 1,531 s on 8 vCPUs (AMD EPYC).", "the choice of the next runs, with any further paths from the learned potential PET-MAD-S 1.6, 4 runs: 2 s each on 4 vCPUs (AMD EPYC).", "a r²SCAN single point in VASP, to screen a proposed structure, 20 runs (163 atoms): 1,006 to 2,697 s each on 16 vCPUs (AMD EPYC, Intel Xeon).", "a r²SCAN relaxation in VASP, with the guest's force constants (163 atoms): 2,533 s on 32 vCPUs (AMD EPYC).", "a r²SCAN search for a saddle in VASP, with the guest's force constants and a descent to its ends, 2 runs (163 atoms): 6,375 to 9,701 s each on 32 vCPUs (AMD EPYC).", "PBEsol single points in VASP, with and without spin, 2 runs (163 atoms): 3,173 to 3,853 s each on 16 vCPUs (Intel Xeon)."]}